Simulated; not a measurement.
{"formula": "Y3Ag3TiS8", "space_group": "R-3m", "property": "dielectric response", "method": {"name": "r²SCAN perturbation theory, at 0 K", "program": "dft"}, "notes": ["In our tests on crystals that have gaps under 1.5 eV and no Pb or Bi, the electronic permittivity was up to 40% off.", "The indices and the reflectance, at normal incidence, hold well below the gap and above the vibrations, and the polarisability is by Clausius and Mossotti's relation. A single permittivity is a mean over directions, and the single index and the reflectance follow from the mean electronic permittivity. The principal indices are listed lowest first, and the birefringence is their spread.", "Tensors have x along a and y in the plane of a and b, and a Born tensor is that of the atom at its site's listed position, with a row for each direction of the field. An element's sites are numbered in the structure's order.", "The listed frequencies are harmonic, at Γ and transverse, with each degenerate set given once, and a negative one is imaginary. Stability away from Γ wasn't calculated.", "The remaining notes are on the crystal's structure and ground state.", "r²SCAN puts Cu's and Ag's filled d levels too high, so such a compound's gap is typically 0.6 to 1.1 eV too narrow, and can close."], "caution": "Some of these results are doubtful; see the notes after them.", "values": {"static_permittivity": 34.2, "electronic_permittivity": 7.53, "ionic_permittivity": 26.7, "refractive_index": 2.74, "principal_refractive_indices": [2.633, 2.797, 2.797], "birefringence": 0.164, "reflectance_below_the_gap": 0.217, "electronic_polarisability_Å3_per_formula_unit": 54.4, "static_permittivity_tensor": [[43.8, 0, 0], [0, 43.8, 0], [0, 0, 15.0]], "electronic_permittivity_tensor": [[7.82, 0, 0], [0, 7.82, 0], [0, 0, 6.93]], "born_charges_e": [{"site": "Ag", "mean": 1.41, "tensor": [[0.98, 0, 0], [0, 1.6, -0.24], [0, -0.25, 1.65]]}, {"site": "Y", "mean": 3.9, "tensor": [[5.82, 0, 0], [0, 3.55, 0.86], [0, 0.9, 2.33]]}, {"site": "Ti", "mean": 5.24, "tensor": [[5.89, 0, 0], [0, 5.89, 0], [0, 0, 3.94]]}, {"site": "S1", "mean": -2.59, "tensor": [[-2.82, 0, 0], [0, -2.82, 0], [0, 0, -2.15]]}, {"site": "S2", "mean": -2.66, "tensor": [[-3.26, 0.39, -0.08], [0.39, -2.8, 0.04], [-0.23, 0.14, -1.93]]}], "infrared_active_frequencies_cm-1": [22, 24, 43, 48, 70, 70, 76, 102, 147, 162, 182, 216, 242, 257, 263, 273, 276], "permittivity_that_each_adds": [0.0, 0.79, 0.54, 0.01, 0.43, 7.72, 1.23, 2.71, 10.4, 0.03, 0.21, 1.66, 0.0, 0.01, 0.7, 0.28, 0.01], "other_optical_frequencies_cm-1": [-14, 94, 191, 199, 208, 211, 220, 228, 286, 296, 301], "highest_polar_longitudinal_frequency_cm-1": 320}, "structure": {"cell": {"a": 7.798, "c": 18.936}, "sites": [["Ag", "9d", 0.5, 0, 0.5], ["Y", "9e", 0.5, 0, 0], ["Ti", "3a", 0, 0, 0], ["S", "6c", 0, 0, 0.2527], ["S", "18h", 0.1522, 0.8478, 0.0742]], "relaxed_in": "r²SCAN", "starting_structure": "a calculated one from the Alexandria database"}, "ground_state": {"method": "r²SCAN", "program": "dft", "energy_above_hull_meV_per_atom": 65, "magnetic_order": "none"}, "notes_on_the_results": {"notes": ["The k-mesh may be coarse for the vibrations. It wasn't refined further, since a small error in their forces would change the static permittivity by under 4%.", "The least direct gap is only 1.05 eV in r²SCAN, whose gaps are usually too narrow, so the electronic permittivity and the figures that grow with it may be too large. In our tests r²SCAN's ε∞ was 7% above measurement in GaAs, but 29% in Cu₂O, whose band edge has d states.", "Of the 26.7 that the ions add to the mean permittivity, 10.4 comes from the vibration at 147 cm⁻¹ (kinetic energy 66% S and 33% Y), 7.72 from that at 70 cm⁻¹ (55% Y, 28% Ag and 10% Ti) and 2.71 from that at 102 cm⁻¹ (65% Y, 19% Ti and 12% S).", "The lowest optical vibration's kinetic energy is 98% Ag, and the highest one's 100% S.", "The lowest frequency is too near zero to tell whether the crystal would distort, since for such a vibration a real one under 20 cm⁻¹ can't be told from an imaginary one.", "The structure's symmetry forbids piezoelectricity."], "on_the_method": {"known_error": "In our tests against measurements, in r²SCAN, electronic permittivities over 5, in transition metals' compounds, were typically 16% too high (12 crystals), and static ones from 20 to 40 were 16% off (20, mostly measured at room temperature)."}}, "run_times": {"this_property": ["r²SCAN DFPT Γ-point phonons, permittivity and Born charges with their ground state (15 atoms, 4×4×4 k-mesh, further k-points of its own for the field's response): 91 s on 16 vCPUs (Intel Xeon)."]}}